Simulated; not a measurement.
{"property": "adsorption energy", "adsorbate": "InCl3", "adsorbate_name": "indium trichloride", "adsorbate_formula": "Cl3In", "surface": "Ru(0001), with a quarter layer of O in hcp hollows (2×2)", "series": ["Adsorption of the compounds MCl3 on Ru(0001), with a quarter layer of O in hcp hollows (2×2), changing the central atom M", "Adsorption of InCl3 on the metals, nitrides and oxides that meet in selective deposition, changing the surface", "Adsorption of InCl3 on Ru(0001), changing how the surface is ended"], "definition": "The energy of the slab with one adsorbate, less those of the relaxed clean slab and the free adsorbate, so that a negative one means binding. It has no zero-point, thermal or spin–orbit term.", "method": "Plane-wave PAW DFT, with a dipole correction and Gaussian smearing of 0.2 eV, extrapolated to none. r²SCAN+rVV10 relaxed the slabs at a cutoff of 570 eV with a shifted 2×2 mesh, and their energies are single points with a shifted 3×3 mesh. rev-vdW-DF2 and vdW-DF2 each relaxed the lowest structure and its references again, with no search of its own (so a looser form may be lower in it) and with the slab scaled to its own lattice, at 510 eV (570 for vdW-DF2). The free adsorbate is in a box, at Γ with 0.01 eV of smearing. The DFT code's cutoffs are the middle of a smooth edge, and its single points have its search for lower electronic states. The slab's runs have no spin.", "slab": "The slab was cut from the bulk crystal, with 4 atomic layers. The lowest 2 are held at the bulk's places. Its cell has 64 Ru and 4 O, and one adsorbate on one side, which is 0.99 per nm².", "search": "The learned potential PET-MAD with D3 and another learned potential proposed poses from 208 starts and 48 further moves. DFT took a few steps in 10 trials, and went on to relax 3. The search was for the whole molecule, and didn't look for its reactions, whose products may lie much lower. Starts were put in contact, so a barrier may lie between the gas and a structure here.", "known_errors": "This sort of face wasn't checked against measurements. On others r²SCAN+rVV10 mostly bound small adsorbates too strongly, with mean errors of 23% for atoms, radicals and CO on bare metals, 31% for other molecules there and 41% on bare conducting compounds. Against the RPA on its own structures, on Cu, Ru, Mo and TiN, r²SCAN+rVV10 bound molecules more strongly by 0.42 eV on average (44%, in 38 cases), and atoms and radicals by 0.45 eV (12%, in 17). rev-vdW-DF2 did so by 21% and 13%. In 70 random cases, two searches that were at least as thorough as this one differed by over 0.05 eV in five (by up to 1.2 eV, or about 50%), and in a sixth only one of them found a minimum with the molecule whole. So a lower structure is missed in a few per cent or more. In 25 cases, 1.3 to 2 times the area moved the energy by 0.02 eV on average (1%), and 0.19 at most. On ten metallic faces two more held layers moved CO's and O's energies by 0.06 eV on average (2%), and by 0.13 at most.", "notes": ["The energies count from a single molecule, but its vapour can be largely dimers or larger clusters, from which it would bind less strongly."], "doubts": ["Some of these results are doubtful; see the notes after them."], "adsorption_energy_eV": {"r²SCAN+rVV10": -3.17, "rev-vdW-DF2": -2.9, "vdW-DF2": null}, "why_null": {"vdW-DF2": "It didn't keep this form in that functional. It is split into ClIn (bonded to the surface's Ru) and 2 × Cl (bonded to the surface's Ru). Within the adsorbate 2 In–Cl bonds opened."}, "agreement": "The 2 functionals agree on the sign. They span 0.27 eV, or 9% of r²SCAN+rVV10's value.", "lower_product_from_another_start": {"about": "So in r²SCAN+rVV10 the whole adsorbate is at best metastable. The barrier to this wasn't calculated and may be high, and other products may lie lower.", "binding": "It is split into In (bonded to the surface's Ru) and 3 × Cl (bonded to the surface's Ru). Within the adsorbate 3 In–Cl bonds opened.", "energy_from_the_same_zero_eV": {"r²SCAN+rVV10": -3.35, "rev-vdW-DF2": -3.31, "vdW-DF2": -2.89}}, "in_r²SCAN+rVV10": {"geometry": {"about": "A bond here is a distance within 0.4 Å of the sum of two covalent radii, or 0.3 Å with H.", "binding": "Its In is bonded to 3 Ru of the surface; 2 of its Cl are each bonded to 1 Ru of the surface.", "bonds_to_the_surface": {"adsorbate In (which had bonds to 3 Cl) to surface Ru (which had 1 O among its neighbours)": {"ang": [2.69, 2.9, 2.91], "bond_index_ICOBI": [0.31, 0.24, 0.24]}, "adsorbate Cl (which had bonds to 1 In) to surface Ru": {"ang": [2.39, 2.39], "bond_index_ICOBI": [0.39, 0.39]}}, "height_of_its_lowest_Cl_over_the_outermost_O_ang": 1.22, "its_most_changed_bonds_free_and_adsorbed_ang": {"In–Cl": [[2.298, 2.799], [2.298, 2.788], [2.298, 2.302]]}, "angles_free_and_adsorbed_deg": {"at its bonded In": [[120.0, 120.0, 120.0], [97.6, 97.8, 129.4]]}, "largest_move_in_the_slab_but_for_H_ang": {"Ru": 0.08}, "shortest_distance_to_its_periodic_images_ang": 5.74}, "parts_of_the_energy_eV": {"straining_the_slab": 0.15, "straining_the_adsorbate": 2.52, "between_its_periodic_images_without_the_slab": -0.01, "joining_the_two_in_those_shapes": -5.83}, "rVV10's_term_within_the_whole_eV": -0.68, "bader_charges_e": {"net_on_the_adsorbate's_atoms": -0.42, "at_its_closest_bonds_before_and_after": {"adsorbate Cl (which had bonds to 1 In)": [-0.54, -0.53], "surface Ru": [-0.01, 0.16], "adsorbate In (which had bonds to 3 Cl)": [1.62, 1.17], "surface Ru (which had 1 O among its neighbours)": [0.24, 0.17]}}, "dipole_of_the_free_adsorbate_debye": 0.0, "work_function_clean_and_covered_eV": [5.29, 6.04], "d_band_centre_of_the_clean_site_from_the_fermi_level_eV": {"Ru": -1.81}, "vibrations": {"about": "Harmonic and unscaled. The slab is fixed but for atoms bonded to the adsorbate (unless 6.5 or more times as heavy as their partner), so some modes are partly the slab's. The zero-point change is with all of it fixed. The adsorbed list has only modes with over 12% of their kinetic energy on the adsorbate, so it may lack the In–Ru stretching against the surface, in which mostly the slab's lighter atom moves. Modes against the surface are rough, and those under 100 cm⁻¹ aren't listed.", "free_per_cm": [392, 392, 344], "adsorbed_per_cm": [379, 286, 284, 164, 161, 119, 114, 100], "change_of_zero_point_energy_on_adsorption_eV": 0.01}, "structure": {"about": "In Å, from the slab's nearest atom, with z along the outward normal.", "cell_ang": [[10.788, 0.0, 0.0], [-5.394, 9.343, 0.0], [0.0, 0.0, 28.0]], "adsorbate": ["In 2.70 1.23 2.39", "Cl 2.70 1.93 4.58", "Cl 0.17 0.04 2.38", "Cl 5.22 0.03 2.39"], "nearest_atoms_of_the_slab": ["Ru 0.00 0.00 0.00", "Ru 5.38 0.00 0.00", "Ru 2.69 0.04 -0.02", "Ru 3.98 2.33 0.03", "Ru 1.41 2.32 0.03", "O 2.69 -1.61 1.16", "O -0.03 3.14 1.17", "O 5.42 3.13 1.17", "O 8.09 -1.56 1.16", "Ru 4.12 -2.40 0.03", "Ru 1.26 -2.39 0.03", "Ru -1.44 2.30 0.04", "Ru 6.83 2.30 0.04", "Ru 6.66 -2.39 0.04", "Ru -1.28 -2.39 0.04", "Ru 8.08 0.09 0.04"]}}, "as_the_other_functionals_relaxed_it": {"rev-vdW-DF2": {"lattice_longer_by_percent": 0.5, "bond_from_its_In_to_Ru_ang": 2.72}}, "orbital_levels_from_the_vacuum_eV": {"about": "An empty level within 1.2 eV of the vacuum is left out.", "r²SCAN+rVV10": {"free_adsorbate": {"highest_filled": -8.33, "lowest_empty": -3.54}}}, "notes_on_the_results": {"doubts": ["It counts as whole, but has 2 In–Cl bonds stretched by over 18%, and so has gone part of the way to a reaction."]}, "runs_below": "They are those on the slab with its adsorbate, and any that ran out of memory. The references' had like inputs, and are left out with their warnings. The first steps were stopped after six on purpose, which the DFT code can call a failure.", "run_times": ["relaxations with a learned potential, and not DFT (72 atoms): 24 s on one shared H100.", "search for poses with the learned potential PET-MAD-S 1.6.0 and D3 (72 atoms): 896 s on 16 vCPUs (AMD EPYC).", "r²SCAN+rVV10 first steps from several poses in the DFT code, 3 runs (72 atoms): 360 to 1,512 s each on 8 vCPUs (AMD EPYC, Intel Xeon).", "r²SCAN+rVV10 relaxation, 2 runs (72 atoms): 216 to 329 s each on 8 vCPUs (Intel Xeon).", "r²SCAN+rVV10 forces at displaced structures, for vibrations, in the DFT code (72 atoms): 6,708 s on 8 vCPUs (Intel Xeon).", "r²SCAN+rVV10 single point, 2 runs (72 atoms): 1,527 to 2,554 s each on 8 vCPUs (Intel Xeon).", "rev-vdW-DF2 relaxation, 2 runs (72 atoms): 158 to 430 s each on 8 vCPUs (Intel Xeon).", "rev-vdW-DF2 single point, 2 runs (72 atoms): 164 to 274 s each on 8 vCPUs (Intel Xeon).", "vdW-DF2 relaxation, 2 runs (72 atoms): 140 to 228 s each on 8 vCPUs (AMD EPYC).", "vdW-DF2 single point, 2 runs (72 atoms): 176 to 214 s each on 8 vCPUs (Intel Xeon)."]}